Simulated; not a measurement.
{"formula": "LiAlSi2O6", "space_group": "C2/c", "property": "the elastic constants, and the bulk, shear and Young's moduli", "method": {"name": "small strains, starting from the crystal as relaxed in r²SCAN", "program": "VASP 6.6.1", "run_in": "r²SCAN", "as_run": ["VASP strained the relaxed crystal, in r²SCAN."], "in_general": "The cell is strained slightly along each independent direction, its atoms are relaxed, and the elastic constants are read from the stresses, in the ground state's own method and magnetic order. The moduli are Hill's means for a dense polycrystal at 0 K. They say how a perfect crystal gives at first, and nothing of when it yields or breaks. Our DFT code, VASP or ABINIT gives the forces and stresses, and our own scripts fit the constants to them. Outside our DFT code they also relax the atoms, and they correct VASP's stress for its cutoff."}, "notes": ["VASP strained the relaxed crystal, in r²SCAN."], "values": {"bulk_modulus_in_GPa": 147, "shear_modulus_in_GPa": 87, "Young's_modulus_in_GPa": 218}, "structure": {"cell": {"a": 9.487, "b": 8.386, "c": 5.219, "beta": 110.35}, "sites": [["Li", "4e", 0, 0.2277, 0.25], ["Al", "4e", 0, 0.5927, 0.25], ["Si", "8f", 0.2062, 0.0938, 0.7423], ["O", "8f", 0.1093, 0.4172, 0.1413], ["O", "8f", 0.135, 0.2676, 0.6996], ["O", "8f", 0.1438, 0.0152, 0.4378]], "relaxed_in": "r²SCAN", "starting_structure": "a measured one from the Crystallography Open Database"}, "notes_on_the_results": {"notes": ["Elastic constants in GPa (atoms relaxed under strains of about 1%, x along a and y in the plane of a and b): C₁₁ = 229, C₁₂ = 95.3, C₁₃ = 103, C₂₂ = 233, C₂₃ = 92.6, C₃₃ = 290, C₄₄ = 105, C₅₅ = 105, C₆₆ = 85.4, C₁₅ = 33.9, C₂₅ = 1.2, C₃₅ = −16.2, C₄₆ = 2.1.", "A polycrystal, by Hill's mean: bulk modulus 147 GPa, shear modulus 86.8 GPa, Young's modulus 218 GPa, Poisson's ratio 0.25."]}, "run_times": {"this_calculation": ["The learned potential PET-OMat, finite-difference Hessian to precondition DFT's relaxation, 9 runs (20 atoms): 8 to 12 s each on 4 vCPUs (AMD EPYC), summing to 92 s.", "VASP, r²SCAN relaxation in a fixed cell for the elastic constants, 9 runs (20 atoms, 96 k-points): from 6.8 min (4 steps) to 42 min (6 steps) on 16 vCPUs (AMD EPYC), summing to 2.9 h.", "Together these used 47 vCPU-hours."]}}